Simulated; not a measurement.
{"formula": "CaSiO3", "space_group": "P-1", "property": "point defect", "of": {"defect": "N on O's site", "site": ["O", "2i", 0.2724, 0.3208, 0.2801]}, "method": {"name": "HSE06 supercell at one k-point, with the atoms held where r²SCAN left them after a search in PBEsol, and corrected for its size", "program": "VASP 6.6.1, with our DFT code for the band gap and the permittivities, and pydefect 0.10.1 for the correction", "known_error": "Only two deep acceptors' levels were checked, which were 0.06 and 0.13 eV deeper than measured."}, "notes": ["Only the nearest neighbours are listed, so longer bonds may be left out.", "The remaining notes are on the crystal's structure and ground state.", "The gap in r²SCAN is typically 20 to 30% too narrow, by our tests."], "caution": "Some of these results are doubtful; see the notes after them.", "structure": {"cell": {"a": 7.075, "b": 7.32, "c": 7.925, "alpha": 103.42, "beta": 95.33, "gamma": 90.05}, "sites": [["Ca", "2i", 0.0289, 0.2509, 0.0054], ["Ca", "2i", 0.2602, 0.9235, 0.6996], ["Ca", "2i", 0.2633, 0.4293, 0.7039], ["Si", "2i", 0.2302, 0.5462, 0.3152], ["Si", "2i", 0.2308, 0.1119, 0.3149], ["Si", "2i", 0.4434, 0.7763, 0.103], ["O", "2i", 0.0346, 0.5634, 0.1983], ["O", "2i", 0.0357, 0.036, 0.1963], ["O", "2i", 0.2348, 0.1266, 0.5183], ["O", "2i", 0.2358, 0.6328, 0.5199], ["O", "2i", 0.2724, 0.3208, 0.2801], ["O", "2i", 0.2998, 0.731, 0.9288], ["O", "2i", 0.3298, 0.2267, 0.9021], ["O", "2i", 0.4063, 0.6293, 0.2296], ["O", "2i", 0.4075, 0.9877, 0.2273]], "relaxed_in": "r²SCAN", "starting_structure": "a measured one from the Crystallography Open Database"}, "values": {"host_band_gap_eV": 6.66, "stable_charges": [2, 1, 0, -1], "transition_levels": [{"charges": "+2/+1", "above_valence_band_eV": 0.63, "below_conduction_band_eV": 6.03}, {"charges": "+1/0", "above_valence_band_eV": 1.42, "below_conduction_band_eV": 5.24}, {"charges": "0/-1", "above_valence_band_eV": 2.78, "below_conduction_band_eV": 3.88}]}, "ground_state": {"method": "r²SCAN", "program": "our DFT code", "energy_above_hull_meV_per_atom": 0, "magnetic_order": "none"}, "notes_on_the_results": {"notes": ["Charges from +3 to −1 were calculated, in a supercell of 60 atoms whose images lie 9.5 Å apart. There, at one mean-value k-point, away from Γ, VASP relaxed 18 defect structures with PBEsol, and then, with r²SCAN, the best at each charge that the defect held. A relaxation stops, often at its first step in the second functional, once it is predicted to gain under 4 meV more in the first or 8 meV in the second, and that gain is counted. One that runs out of steps may have up to 50 meV left. The size correction (after Kumagai and Oba) uses a static permittivity of 6.8 to 7.3 by axis. Of three sites it is on the one that is lowest at a charge of −1, by 0.71 and 0.89 eV in PBEsol. Its other charges were started only there, and on another site its levels may differ. Of the nine sites that O has, only three were calculated.", "VASP then ran HSE06 on four of the defect's structures and on the perfect cell, with the atoms held. Those are the states that were stable in r²SCAN or might become so, and the hybrid hasn't tested any other charge. The valence-band top is the perfect cell's highest level, moved by r²SCAN's step from its k-point to the true top, and the gap of 6.7 eV is HSE06's by our DFT code.", "As the Fermi level rises through the gap, the defect's charge goes from +2 to +1, then 0, then −1. (+2/+1) lies 0.63 eV above the valence-band top and 6.03 eV below the conduction-band bottom. (+1/0) lies 1.42 eV above the valence-band top and 5.24 eV below the conduction-band bottom. (0/−1) lies 2.78 eV above the valence-band top and 3.88 eV below the conduction-band bottom.", "Counting from the valence-band top, the study from r²SCAN's energies, in the same gap, has (+2/+1) at 0.69 eV; (+1/0) at 1.20 eV; (0/−1) at 2.84 eV.", "At a charge of −1, it has 2 Si at 1.64 Å, where O had 2 Si at 1.64 Å, and lies 0.3 Å off the site. At a charge of 0, with one unpaired electron and 73% of the atoms' spin on one N, it has 2 Si at 1.71 Å, where O had 2 Si at 1.64 Å, and lies 0.3 Å off the site. At a charge of +1, it has 1 O at 1.52 Å and 2 Si at 1.78 Å, where O had 2 Si at 1.64 Å, and lies 0.7 Å off the site, and one O atom has moved 0.8 Å towards the defect's site. At a charge of +2, with one unpaired electron and 67% of the atoms' spin on one N, it has 1 O at 1.40 Å, where O had 2 Si at 1.64 Å (of which 2 Si are now 1.86 Å away), and lies 0.7 Å off the site, and one O atom has moved 0.9 Å towards the defect's site.", "At a charge of +2, HSE06 leaves a force of 0.7 eV/Å, net of any in the perfect cell, on an atom, so that state might gain up to some tenths of an eV by relaxing.", "At a charge of +3 at least one starting structure didn't settle, or rearranged the whole cell, and is left out.", "In r²SCAN another spin lay about as low at a charge of +1. The hybrid wasn't run with that spin, so such a charge may be more stable than it seems here.", "In the study in r²SCAN, the last hole at a charge of +2 and +1 is bound hardly more deeply, if at all, than one that traps itself in the perfect crystal, which gains 1.13 eV with its self-interaction avoided. So it may belong or pass to the host, and those charges may not be stable. HSE06 often makes so wide a gap too narrow, by a few tenths of an eV or, in the widest, by over 2 eV, so levels may lie further from one edge or both than is given, and one just inside the true gap may be missed."]}, "run_times": {"this_property": ["Our DFT code, r²SCAN single point (30 atoms, 24 k-points): 17 s on 4 vCPUs (AMD EPYC).", "Our DFT code, HSE06 single point with band energies (30 atoms, 18 k-points, bands at 1 k-point): 2.3 min on 16 vCPUs (AMD EPYC).", "Our DFT code, r²SCAN single point with band energies (30 atoms, 48 k-points, bands at 4 k-points): 10 s on 16 vCPUs (AMD EPYC).", "Our DFT code, r²SCAN DFPT Γ-point phonons, permittivity and Born charges with their ground state (30 atoms, 24 k-points, further k-points of its own for the field's response): 79 s on 16 vCPUs (Intel Xeon).", "pydefect, finite-size charge corrections, 23 runs: 2 to 5 s each on 4 vCPUs, summing to 55 s.", "Its runs, timed or not, include those on the perfect crystal, and the semilocal search for the defect's structures."]}}